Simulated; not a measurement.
{"formula": "SrMg4Ir", "space_group": "Pmma", "property": "plasma frequency and Fermi velocity", "method": {"name": "r²SCAN", "program": "The DFT code and BoltzTraP2 26.3.1", "known_error": "In our tests on 28 metals, its plasma frequencies missed the measured ones by 13% in the median and were mostly too high, most of all in the magnets Fe and FeSn, at 1.7 and 2.6 times the measured."}, "notes": ["BoltzTraP2 interpolated the bands from 2160 irreducible k-points. The sums over the Fermi surface are at 300 K, without spin–orbit coupling. The plasma frequency is Drude's, unscreened. All electrons are taken to have one mean free path λ, which isn't calculated. Correlations that make electrons heavier are left out."], "values": {"plasma_frequency_eV": 3.51, "rms_fermi_velocity_1e5_m_per_s": 4.95, "resistivity_times_mean_free_path_1e-16_ohm_m2": 21.5, "lowest_plasma_frequency_eV": 2.66, "highest_plasma_frequency_eV": 3.95, "resistivity_times_mean_free_path_along_best_axis_1e-16_ohm_m2": 16.4, "resistivity_times_mean_free_path_along_worst_axis_1e-16_ohm_m2": 39.0}, "structure": {"cell": {"a": 8.76, "b": 4.292, "c": 7.796}, "sites": [["Sr", "2e", 0.25, 0, 0.4096], ["Mg", "2a", 0, 0, 0], ["Mg", "2f", 0.25, 0.5, 0.0317], ["Mg", "4j", 0.0753, 0.5, 0.7115], ["Ir", "2e", 0.25, 0, 0.8108]], "relaxed_in": "r²SCAN", "starting_structure": "a calculated one from the Alexandria database"}, "ground_state": {"method": "r²SCAN", "program": "dft", "energy_above_hull_meV_per_atom": 8, "magnetic_order": "none"}, "notes_on_the_results": {"notes": ["The plasma frequency is 3.95 eV along b, 3.77 along a and 2.66 along c, with a root mean square of 3.51. On their own k-mesh, these sums have 0.47 states per eV and atom at the Fermi level.", "The resistivity times λ is 16.4 × 10⁻¹⁶ Ω m² along b, 18.9 along a and 39.0 along c, with a harmonic mean of 21.5."]}, "run_times": {"this_property": ["r²SCAN single point with band energies, 10 runs (12 atoms, 168 k-points): from 12 s (bands at 60 k-points) to 49 s (bands at 1,080 k-points) on 16 vCPUs (AMD EPYC), summing to 4.2 min.", "BoltzTraP2, band interpolation and Boltzmann transport, 5 runs (12 atoms, 8 bands): from 4 s (60 irreducible k-points) to 36 s (2,160 irreducible k-points) on 4 vCPUs (AMD EPYC), summing to 59 s.", "Together these used 71 vCPU-minutes."]}}